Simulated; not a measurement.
{"formula": "TiRhZn", "space_group": "P4mm", "property": "magnetic ordering temperature, exchange couplings and magnons", "method": {"name": "r²SCAN linear response, with a classical Monte Carlo", "program": "The DFT code and UppASD 6.0.2"}, "notes": ["The spins are turned slightly, with all the electrons free to relax, and the energy is mapped on E = −Σ J e·e over pairs of unit vectors, so a positive J favours parallel spins.", "The Curie–Weiss temperature is much rougher than an ordering temperature, and can have the wrong sign where couplings compete.", "A coupling's neighbours are the number of such pairs that an atom of its first site has, on average.", "An element's sites are numbered as they come in the structure.", "The remaining notes are on the crystal's structure and ground state.", "r²SCAN can give a metal moments that are too large, or that the real one lacks, and can choose the wrong order."], "caution": "Some of these results are doubtful; see the notes after them.", "structure": {"cell": {"a": 2.984, "c": 9.813}, "sites": [["Ti", "1a", 0, 0, 0], ["Ti", "1a", 0, 0, 0.3414], ["Rh", "1b", 0.5, 0.5, 0.1616], ["Rh", "1b", 0.5, 0.5, 0.8495], ["Zn", "1a", 0, 0, 0.686], ["Zn", "1b", 0.5, 0.5, 0.5291]], "relaxed_in": "r²SCAN", "starting_structure": "a calculated one from the Alexandria database"}, "values": {"neel_temperature_K": 124, "mean_field_temperature_K": 266, "curie_weiss_temperature_K": 261, "model_keeps_the_order": true, "magnon_bandwidth_meV": 424, "mean_spins_with_what_they_induce_μB": {"Ti2": 0.7}, "chief_couplings": [{"pair": "Ti2–Ti2", "distance_Å": 2.98, "neighbours": 4, "spins": "parallel", "J_meV": 19.2}, {"pair": "Ti2–Ti2", "distance_Å": 4.22, "neighbours": 4, "spins": "parallel", "J_meV": -2.6}, {"pair": "Ti2–Ti2", "distance_Å": 5.97, "neighbours": 4, "spins": "parallel", "J_meV": 1.9}, {"pair": "Ti2–Ti2", "distance_Å": 10.26, "neighbours": 8, "spins": "opposed", "J_meV": -0.18}]}, "ground_state": {"method": "r²SCAN", "program": "dft", "energy_above_hull_meV_per_atom": 83, "magnetic_order": "antiferromagnetic", "kind_of_order_is_decided_in_this_method": false}, "notes_on_the_results": {"notes": ["In this calculation it is a metal.", "All of one atom's couplings add up to: Ti2 +68.8 meV. In such a sum each counts as positive where it favours this order. The model fades them out between 12 and 24 Å, and each sum is of the faded ones, though the chief couplings are given whole. In the model, parallel spins lie 0.72 meV per spin above this order, with the structure held.", "In the model this order is stable against every small turn, so no spiral, canting or other order lies lower.", "Moments this small change their size as they turn, which the model leaves out, so the temperatures may be wrong by a factor of two or more.", "The magnons are from linear spin-wave theory without anisotropy, and long waves travel at 6.5 km/s in the fastest direction and 3.1 in the slowest. But the long waves depend too much on distant couplings for that to be given as a value. The higher magnons would be broadened by the electrons' spin flips. The model holds these small moments at a fixed size, so its magnons may be far off.", "The response is on a k-mesh of 867 points, with a smearing of 0.1 eV.", "A metal's distant couplings converge slowly. In our test on 142 metals of up to 16 atoms, by the force theorem, a k-mesh 1.5 times as fine, with the couplings faded out by 36 Å, changed the mean-field temperature by a median 1%. It changed those stiffnesses and magnon speeds that we would give as values by a median 3%, and one in ten by over 14%, and it reversed the order's stability against small turns in 9 of the metals.", "The remaining notes are on the crystal's structure and ground state.", "Another structure of this formula, one from OQMD in space group P-3m1, lies 57 meV per atom below the crystal.", "The magnetic order is undecided, since the lowest states are too close to rank with confidence."]}, "run_times": {"this_property": ["r²SCAN single point (12 atoms, 98 k-points, spin-polarised, light settings): 13 s on 4 vCPUs (Intel Xeon).", "r²SCAN single point with exchange couplings (12 atoms, 867 k-points, spin-polarised): 5.2 min on 16 vCPUs (AMD EPYC).", "UppASD, classical Heisenberg Monte Carlo temperature scan with the model's ground state and spin waves (2 spins and 688 couplings per cell, supercells of some thousands of spins): 7.6 min on 2 vCPUs (AMD EPYC).", "Together these used 1.7 vCPU-hours."]}}